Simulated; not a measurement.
{"material": "amorphous Hf₇₁Al₂₂Ti₇ oxide", "family": "amorphous high-κ oxides", "design": {"base": "Hf", "second": "Al", "second_percent": 22, "third": "Ti", "third_percent": 7, "fourth": null, "fourth_percent": 0, "nitrogen": 0}, "nominal_atomic_percent": {"Al": 7.61, "Hf": 24.57, "O": 65.4, "Ti": 2.42}, "method": "The learned potential PET-MAD-S 1.6 cooled 6 melts of about 101 atoms (starting temperature 4200 to 4500 K) at 91 to 98 K/ps, with its pressure corrected to DFT's, to 45% of their starting temperature, and then to 300 K in a few ps. r²SCAN+rVV10 then relaxed each glass's atoms and volume at 0 K. Springs kept the hot anions from pairing. So fast a quench leaves more disorder than a real glass has, and the composition may really crystallise or unmix. VASP then calculated the cells in r²SCAN+rVV10 at one k-point, without spin. A cell counts as relaxed if no force is over 0.15 eV/Å. A learned potential proposes how the ions follow a strain or a field, and directions in which it slides are pinned. That can leave one cell's modulus a fifth too high. The moduli are Voigt's averages, an upper bound. Neighbours are counted within 1.32 times the cation's usual distance to its three nearest anions, and their means are over the cations. The mean bond length averages each kind of bond's median. The formation energy is from the elements' crystals and molecules, whose runs had their own cutoff and k-meshes, with no correction. The electrons' responses are plain r²SCAN's. The spectrum is of independent electrons on a finer mesh, with the empty bands raised by HSE06's shift. Tauc's line is fitted where α is 30,000 to 200,000 per cm, and no gap is given where it ends well below the cells' lowest transitions. The index is at 633 nm, from ε∞ in a finite field, with that spectrum's dispersion.", "check_against_measurements": {"summary": "Against measurements on dense films and bulk glasses of oxides and oxynitrides, this method's mean error, and its root-mean-square error in a change, were: density 1% low and 5% (45 cases); Young's modulus 18% low and 21% (29 cases); index 1% high and 3% (34 cases); dielectric constant κ 3% low and 37% (76 cases); Tauc gap 13% low and 23% (31 cases, and 1 with no value). Over amorphous materials of all sorts, they were 1% high and 2% for 50 bond lengths, and 1% high and 13% for 53 coordination numbers. No formation energy or thermal conductivity was compared.", "properties": {"density": {"bar": "met", "least_change_taken_as_resolved": "12%"}, "Young's modulus": {"bar": "missed, with an error in a change of 21% (23% among films), against a bar of 11% and 64% for predicting no change", "least_change_taken_as_resolved": "26%"}, "refractive index": {"bar": "missed, with an error in a change of 4.1% among films, against a bar of 3.5% and 19% for predicting no change", "least_change_taken_as_resolved": "7%"}, "dielectric constant κ": {"bar": "missed, with an error in a change of 37% (45% among films), against a bar of 15% and 90% for predicting no change", "least_change_taken_as_resolved": "57%"}, "Tauc gap": {"bar": "missed, with an error in a change of 23%, against a bar of 9% and 39% for predicting no change", "least_change_taken_as_resolved": "26%"}, "mean bond length": {"bar": "missed, with an error in a change of 2.7% among films, against a bar of 2% and 22% for predicting no change", "least_change_taken_as_resolved": "4%"}, "mean coordination number": {"bar": "missed, with an error in a change of 13% (15% among films), against a bar of 10% and 69% for predicting no change", "least_change_taken_as_resolved": "17%"}}}, "density_g_per_cm3": {"mean": 7.957, "standard_error": 0.051, "cells": 6}, "youngs_modulus_gpa": {"mean": 142.869, "standard_error": 6.519, "cells": 5}, "refractive_index": {"mean": 2.035, "standard_error": 0.006, "cells": 4}, "static_dielectric_constant": {"mean": 17.048, "standard_error": 0.244, "cells": 4}, "tauc_gap_ev": {"mean": 4.571, "standard_error": 0.206, "cells": 4}, "mean_coordination": {"mean": 5.919, "standard_error": 0.045, "cells": 6}, "mean_bond_length_angstrom": {"mean": 2.04, "standard_error": 0.005, "cells": 6}, "formation_energy_ev_per_atom": {"mean": -3.594, "standard_error": 0.006, "cells": 6}, "reuss_lower_bound_on_youngs_modulus_gpa": 122.657, "neighbours": {"Al": {"O": {"number": 4.652, "median_distance_angstrom": 1.813}}, "Hf": {"O": {"number": 6.351, "median_distance_angstrom": 2.102}}, "O": {"Al": {"number": 0.542, "median_distance_angstrom": 1.813}, "Hf": {"number": 2.38, "median_distance_angstrom": 2.102}, "Ti": {"number": 0.21, "median_distance_angstrom": 1.923}}, "Ti": {"O": {"number": 5.533, "median_distance_angstrom": 1.923}}}, "spectrum": {"note": "Near and below the gap it includes the defect states that so fast a quench leaves.", "photon_energy_ev": [3.6, 4.1, 4.6, 5.1, 5.6, 6.1, 6.6, 7.1, 7.6], "epsilon_2": [0.0, 0.0, 0.022, 0.197, 0.458, 0.716, 1.33, 2.361, 3.542]}, "notes_on_the_results": {"remarks": ["Cell 3 gave no elastic constants. They came out unstable, which this method's noise can cause.", "HSE06's highest filled and lowest empty levels at Γ, which may be a defect's, lie 4.80, 4.46, 4.40, 4.68 eV apart in the cells. It puts the six levels on each side of the gap 1.26 eV further apart, on average, than r²SCAN does.", "Tauc's line is fitted to the cells' mean r²SCAN spectrum of independent electrons, raised by that much, where α is 30,000 to 200,000 cm⁻¹. α first reaches 10,000 cm⁻¹ at 4.85 eV and 100,000 cm⁻¹ at 6.20 eV.", "The cells' own indices are 2.034, 2.039, 2.046, 2.019, and those cells' mean density is 8.009 g/cm³."]}, "run_times": ["melt and quench on the learned potential PET-MAD-S 1.6 (with VASP's single points, to correct its pressure), 6 runs (96 to 104 atoms): 5,629 to 7,741 s each on 4 vCPUs (AMD EPYC).", "r²SCAN+rVV10 relaxation in VASP, 6 runs (96 to 104 atoms): 406 to 1,064 s each on 16 vCPUs (AMD EPYC, Intel Xeon).", "r²SCAN response to a field in VASP, 4 runs (101 to 104 atoms): 864 to 2,070 s each on 16 vCPUs (AMD EPYC, Intel Xeon).", "r²SCAN+rVV10 force constants in VASP, 4 runs (101 to 104 atoms): 651 to 1,044 s each on 16 vCPUs (AMD EPYC).", "r²SCAN+rVV10 elastic constants in VASP, 5 runs (96 to 104 atoms): 1,457 to 1,765 s each on 16 vCPUs (AMD EPYC).", "HSE06 levels in VASP, 4 runs (101 to 104 atoms): 242 to 286 s each on 16 vCPUs (AMD EPYC, Intel Xeon).", "r²SCAN optical spectrum in VASP, 4 runs (101 to 104 atoms): 586 to 1,066 s each on 16 vCPUs (AMD EPYC, Intel Xeon).", "r²SCAN+rVV10 elastic constants in VASP, with no result: 1,363 s on 16 vCPUs (Intel Xeon)."]}